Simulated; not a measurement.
{"formula": "Fe7C3", "space_group": "Pnma", "property": "the elastic constants, and the bulk, shear and Young's moduli", "method": {"name": "small strains, starting from the crystal as relaxed in r²SCAN+D3", "program": "our DFT code", "run_in": "r²SCAN+D3", "as_run": ["Our DFT code strained the relaxed crystal, in r²SCAN+D3."], "in_general": "The cell is strained slightly along each independent direction, its atoms are relaxed, and the elastic constants are read from the stresses, in the ground state's own method and magnetic order. The moduli are Hill's means for a dense polycrystal at 0 K. They say how a perfect crystal gives at first, and nothing of when it yields or breaks. Our DFT code, VASP or ABINIT gives the forces and stresses, and our own scripts fit the constants to them. Outside our DFT code they also relax the atoms, and they correct VASP's stress for its cutoff."}, "notes": ["Our DFT code strained the relaxed crystal, in r²SCAN+D3."], "caution": "Some of these results are doubtful; see the notes after them.", "values": {"bulk_modulus_in_GPa": 257, "shear_modulus_in_GPa": 95, "Young's_modulus_in_GPa": 255}, "structure": {"cell": {"a": 4.484, "b": 6.834, "c": 11.773}, "sites": [["Fe", "4c", 0.075, 0.25, 0.1272], ["Fe", "4c", 0.2521, 0.25, 0.9164], ["Fe", "4c", 0.2533, 0.25, 0.7043], ["Fe", "8d", 0.0713, 0.066, 0.311], ["Fe", "8d", 0.25, 0.5656, 0.0208], ["C", "4c", 0.4711, 0.25, 0.0631], ["C", "8d", 0.031, 0.0277, 0.8447]], "relaxed_in": "r²SCAN+D3", "starting_structure": "a calculated one from the Materials Project"}, "notes_on_the_results": {"notes": ["Elastic constants in GPa (atoms relaxed under strains of about 2%, x along a and y in the plane of a and b): C₁₁ = 377, C₁₂ = 181, C₁₃ = 184, C₂₂ = 411, C₂₃ = 192, C₃₃ = 416, C₄₄ = 103, C₅₅ = 92.4, C₆₆ = 72.0.", "A polycrystal, by Hill's mean: bulk modulus 257 GPa, shear modulus 95.4 GPa, Young's modulus 255 GPa, Poisson's ratio 0.33.", "A strain moves atoms by up to 0.06 Å, so a constant may depend on the strain's size."]}, "run_times": {"this_calculation": ["Our DFT code, r²SCAN+D3 relaxation in a fixed cell for the elastic constants, 7 runs (40 atoms, 308 k-points, spin-polarised): from 6.6 min (3 steps) to 1.7 h (7 steps) on 16 vCPUs, summing to 4.5 h.", "Our DFT code, r²SCAN+D3 single point for the elastic constants (40 atoms, 308 k-points, spin-polarised): 3.1 min on 16 vCPUs (AMD EPYC).", "Together these used 72 vCPU-hours."]}}